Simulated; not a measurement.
{"subject": "A step of wet etching: the Si–Si bond of SiF₃–SiH₂F, attacked in water by H₂O₂, as an oxidant, with 3 further water molecules", "context": "The cluster is a free molecule that stands for one site of silicon, with no lattice to hold it. The etchant is met in peroxide baths. Clusters and etchants are crossed systematically, so this needn't be a workable etch, and one step's rate isn't a film's etch rate.", "cluster_smiles": "F[Si:1](F)(F)[SiH2:2]F", "etchant_smiles": "[OH:3][OH:4]", "numbered_atoms": "1 is the centre, 2 leaves it, and 3 or an atom like it attacks, and parts from 4. Protons on N, O, S and halogens are free to move, so the names are of the starting forms.", "total_charge": 0, "method": {"search": "A learned potential (OrbMol-v2), with a correction for the solvent that we fitted to DFT, searched at random for the complexes, intermediates and saddles, with protons passing directly or by way of the other molecules. It kept only paths on which the named etchant breaks the named bond, though a water may bind the centre too, and which leave the cluster's other bonds whole. So an attack by another of the molecules, on another bond or on a capping group may be faster. Most of that search ran on a quicker network that we taught to copy the potential, which then refined the lowest. All structures are closed shells, so no path by way of radicals, or of the solid's own electrons and holes, was searched.", "structures_and_vibrations": "B3LYP-D4 in PySCF, in a C-PCM continuum of water with SMD's radii (but at least 2 Å for metals), then converged the lowest candidates, followed each saddle downhill to both its ends by relaxations in short steps, and gave the vibrations, by differences of its forces. Its basis is def2-SVP on H to F, and def2-TZVP on heavier atoms without the main groups' f functions, with diffuse functions on N, chalcogens and halogens. Every structure, vibration and energy here is from DFT or beyond. ", "energies": "Final energies are single points by PySCF, in the def2-TZVPD basis with density fitting, in SMD's continuum of water at 25 °C, with SMD18's radii for Br and I and at least 2 Å for each metal. Elements past Kr have def2's scalar-relativistic core potentials, and there is no other relativity, no spin–orbit coupling and no counterpoise correction. The second continuum is C-PCM, with 1.2 times the van der Waals radii (1.32 Å for H, and at least 2.4 Å for metals) and no surface tensions. The values in a vacuum are on the same structures. There most ions with two or more negative charges don't bind their last electrons, which only the basis holds in. CCSD(T) is a composite estimate of its basis limit in a vacuum, with ωB97M-V's solvation energy added: Hartree–Fock in quadruple zeta, MP2's correlation extrapolated from triple and quadruple zeta (both by PySCF), and Psi4's DLPNO-CCSD(T) less its local MP2 in triple zeta, with its normal cut-offs, but for a tight one on pairs and looser ones on triples. The bases are jun-cc-pV(n+d)Z for H, B to F and Al to Cl, cc-pwCVnZ for the d block, and aug-cc-pwCVnZ less its highest diffuse shell for the heavier p block, with core potentials from Cu on. The d block's outer cores and the heavier p block's d shells are correlated, and other cores are frozen. On 14 small reactions of ours, the local approximation was 0.014 eV (0.6% of their mean size) from canonical CCSD(T) on average, and at most 0.04 eV (3%), and bound every complex a little too weakly.", "charges_and_bond_orders": "Charges, Wiberg's bond orders (both in intrinsic atomic orbitals) and frontier levels are ωB97M-V's in SMD. Atoms are numbered by their lines in that point's own structure, and angles are in degrees.", "free_energies": "A free energy adds to each method's energy the zero-point and thermal terms of a rigid rotor and harmonic oscillator, with Grimme's free-rotor entropy for soft modes, at 1 mol/L. Each state is the lowest arrangement that was found for it, with no symmetry number or entropy of conformers, so values are for one bond. Changes of conformer and of hydrogen bonds, the moves of protons away from an intermediate's centre or within the reactants' and products' complexes, and a metal's uptake of water are all taken to be fast.", "barriers_and_rates": "The barrier is the largest rise in free energy along the path, from the separate reactants, their complex, or any intermediate that is reached before that rise's top. B3LYP-D4, with estimated thermal terms, judges which minima off the path are so reached. But where such a minimum seemed deep enough to raise the barrier, and its way in lay within about 30 kJ/mol of that top, ωB97M-V at 25 °C settles it for all methods. Every method's barrier is along the path that is lowest by ωB97M-V, which needn't be its own lowest. Rates are Eyring's, with no tunnelling or recrossing. The continuum is that of pure water at 25 °C at every temperature, which is a rough stand-in for a hot or concentrated bath, and its own entropy is counted in the energy. Bringing molecules together costs a gas's entropy here, so a barrier from the separate reactants probably grows too fast with temperature, by roughly 15 kJ/mol in 100 K, and these rates give no reliable activation energy."}, "known_errors": "These calculations missed their check against measurements, in every method. On 31 measured rates of molecules in water, ωB97M-V's barriers are 13 kJ/mol (17%) off on average, which is over a hundredfold in rate. It orders 49 of 53 clearly different pairs of molecules' rates rightly, but its differences are about as far off as the measured ones are large. Against 19 etch rates of Si, Ge and their compounds, each taken as one site's barrier, it's 27 kJ/mol (30%) off, and orders only 16 of 21 clear pairs rightly, so it doesn't predict selectivities. Its 22 activation energies are 30 kJ/mol (51%) too low on average. No molecule tested an oxidation, fluoride's attack on Si, or any bond of Si or Ge but Si–O, and nothing tested HfO₂, ZrO₂, a low-k film or any III–V compound but AlN. For Si–Si and Si–H bonds, ωB97M-V's barriers are 4 kJ/mol (5%) off on average against five etch rates of silicon, in baths with no oxidant. In our oxidations by peroxides, ωB97M-V is on average 14 kJ/mol (about 12% of the barrier) above CCSD(T) at 100 highest saddles whose O–O is over 1.7 Å, by up to 49, but on average level with it at 292 shorter ones. So a barrier with a long O–O is probably too high, and its choice between two mechanisms with unlike O–O lengths is unreliable. The products' complex is the lowest oxidised form that was found, which may lie further steps beyond the last saddle. In our own tests, three new searches in place of the one, with an earlier and less thorough way of following them up, moved 102 barriers by 4 kJ/mol (6%) on average, 13 of them by over 10, and by at most 26. Converging and vibrating the structures again in a triple-zeta basis on every atom moved 21 smaller cases' barriers by 1.2 kJ/mol (1.4%) on average, and by at most 4. The forces leave out the grid's response. Adding it, on a finer grid, moved 34 structures' free energies by 0.3 kJ/mol on average (0.4% of a typical barrier), and by at most 3.", "separate_reactants": {"about": "The zero of every level is the cluster alone at 1 mol/L, and the etchant together with its waters at 1 mol/L, each in the continuum.", "cluster": {"centre": "Si3", "centre's_charge": 1.68, "centre's_neighbours": [{"atoms": "Si3–Si2", "group": "SiH₂(F), which leaves", "length_ang": 2.347, "bond_order": 0.89, "charge": 0.9}, {"atoms": "Si3–F4", "group": "F", "length_ang": 1.599, "bond_order": 0.65, "charge": -0.57, "hydrogen_bonds_accepted": 0, "angle_from_the_leaving_atom": 113}, {"atoms": "Si3–F5", "group": "F", "length_ang": 1.599, "bond_order": 0.65, "charge": -0.57, "hydrogen_bonds_accepted": 0, "angle_from_the_leaving_atom": 112}, {"atoms": "Si3–F6", "group": "F", "length_ang": 1.599, "bond_order": 0.65, "charge": -0.57, "hydrogen_bonds_accepted": 0, "angle_from_the_leaving_atom": 113}], "highest_filled_eV": -11.337, "lowest_empty_eV": 0.451}, "etchant_with_its_waters": {"molecules": "H₂O₂ + 3 H₂O", "highest_filled_eV": -10.452}}, "mechanism": "oxidation in several steps", "lowest_path_found": [{"point": "the reactants' complex", "molecules": "Si₂H₂F₄ + H₂O₂ + 3 H₂O", "free_energy_at_25_C_kJ_per_mol": {"ωB97M-V": 12.0, "PBE0-D3(BJ)": 14.7, "r²SCAN-D4": 9.5, "LC-ωPBE-D3(BJ)": 14.7, "CCSD(T)": 21.3, "ωB97M-V in C-PCM": 14.3}, "energy_without_thermal_terms_by_ωB97M-V_kJ_per_mol": -43.9, "centre": "Si2", "centre's_charge": 1.65, "centre's_neighbours": [{"atoms": "Si2–Si5", "group": "SiH₂(F), which leaves", "length_ang": 2.334, "bond_order": 0.89, "charge": 0.87}, {"atoms": "Si2–F1", "group": "F", "length_ang": 1.603, "bond_order": 0.64, "charge": -0.57, "hydrogen_bonds_accepted": 0, "angle_from_the_leaving_atom": 114}, {"atoms": "Si2–F3", "group": "F", "length_ang": 1.605, "bond_order": 0.64, "charge": -0.58, "hydrogen_bonds_accepted": 0, "angle_from_the_leaving_atom": 113}, {"atoms": "Si2–F4", "group": "F", "length_ang": 1.601, "bond_order": 0.65, "charge": -0.57, "hydrogen_bonds_accepted": 0, "angle_from_the_leaving_atom": 115}]}, {"point": "saddle 1", "what": "Between the two ends of its descents, Si5–O8 forms.", "unstable_mode_per_cm": "67i", "that_mode_mostly_changes": ["Si5–O8"], "free_energy_at_25_C_kJ_per_mol": {"ωB97M-V": 19.8, "PBE0-D3(BJ)": 23.6, "r²SCAN-D4": 16.7, "LC-ωPBE-D3(BJ)": 23.8, "CCSD(T)": 27.4, "ωB97M-V in C-PCM": 20.6}, "energy_without_thermal_terms_by_ωB97M-V_kJ_per_mol": -36.2, "centre": "Si2", "centre's_charge": 1.64, "centre's_neighbours": [{"atoms": "Si2–Si5", "group": "SiH₂(F), which leaves", "length_ang": 2.335, "bond_order": 0.89, "charge": 0.88}, {"atoms": "Si2–F1", "group": "F", "length_ang": 1.604, "bond_order": 0.64, "charge": -0.57, "hydrogen_bonds_accepted": 0, "angle_from_the_leaving_atom": 119}, {"atoms": "Si2–F3", "group": "F", "length_ang": 1.618, "bond_order": 0.62, "charge": -0.59, "hydrogen_bonds_accepted": 0, "angle_from_the_leaving_atom": 107}, {"atoms": "Si2–F4", "group": "F", "length_ang": 1.603, "bond_order": 0.64, "charge": -0.57, "hydrogen_bonds_accepted": 0, "angle_from_the_leaving_atom": 118}], "other_changing_bonds": [{"atoms": "Si5–O8", "length_ang": 3.177, "bond_order": 0}]}, {"point": "intermediate 1", "what": "an intermediate with the bond whole", "molecules": "Si₂H₄O₂F₄ + 3 H₂O", "free_energy_at_25_C_kJ_per_mol": {"ωB97M-V": 8.6, "PBE0-D3(BJ)": 11.9, "r²SCAN-D4": 7.5, "LC-ωPBE-D3(BJ)": 12.4, "CCSD(T)": 18.8, "ωB97M-V in C-PCM": 8.9}, "energy_without_thermal_terms_by_ωB97M-V_kJ_per_mol": -47.6, "centre": "Si2", "centre's_charge": 1.64, "centre's_neighbours": [{"atoms": "Si2–Si5", "group": "SiH₂(F)(O), which leaves", "length_ang": 2.325, "bond_order": 0.89, "charge": 0.87}, {"atoms": "Si2–F1", "group": "F", "length_ang": 1.61, "bond_order": 0.63, "charge": -0.57, "hydrogen_bonds_accepted": 0, "angle_from_the_leaving_atom": 115}, {"atoms": "Si2–F3", "group": "F", "length_ang": 1.603, "bond_order": 0.64, "charge": -0.58, "hydrogen_bonds_accepted": 0, "angle_from_the_leaving_atom": 115}, {"atoms": "Si2–F4", "group": "F", "length_ang": 1.611, "bond_order": 0.63, "charge": -0.58, "hydrogen_bonds_accepted": 0, "angle_from_the_leaving_atom": 114}]}, {"point": "saddle 2", "what": "Between the two ends of its descents, H16 moves from O8 to O9.", "unstable_mode_per_cm": "456i", "that_mode_mostly_changes": ["O9–H16", "O8–H16"], "free_energy_at_25_C_kJ_per_mol": {"ωB97M-V": 14.2, "PBE0-D3(BJ)": 15.7, "r²SCAN-D4": 4.9, "LC-ωPBE-D3(BJ)": 15.8, "CCSD(T)": 29.2, "ωB97M-V in C-PCM": 20.6}, "energy_without_thermal_terms_by_ωB97M-V_kJ_per_mol": -38.1, "centre": "Si2", "centre's_charge": 1.59, "centre's_neighbours": [{"atoms": "Si2–Si5", "group": "SiH₂(F)(O), which leaves", "length_ang": 2.355, "bond_order": 0.87, "charge": 0.88}, {"atoms": "Si2–F1", "group": "F", "length_ang": 1.613, "bond_order": 0.63, "charge": -0.58, "hydrogen_bonds_accepted": 0, "angle_from_the_leaving_atom": 114}, {"atoms": "Si2–F3", "group": "F", "length_ang": 1.616, "bond_order": 0.63, "charge": -0.59, "hydrogen_bonds_accepted": 0, "angle_from_the_leaving_atom": 112}, {"atoms": "Si2–F4", "group": "F", "length_ang": 1.61, "bond_order": 0.63, "charge": -0.58, "hydrogen_bonds_accepted": 0, "angle_from_the_leaving_atom": 120}], "other_changing_bonds": [{"atoms": "Si5–O8", "length_ang": 1.973, "bond_order": 0.35}, {"atoms": "O8–H16", "length_ang": 1.18, "bond_order": 0.46}, {"atoms": "O9–H16", "length_ang": 1.242, "bond_order": 0.39}]}, {"point": "intermediate 2", "what": "an intermediate with the bond whole", "molecules": "Si₂H₃O₂F₄⁻ + H₃O⁺ + 2 H₂O", "free_energy_at_25_C_kJ_per_mol": {"ωB97M-V": 13.4, "PBE0-D3(BJ)": 14.3, "r²SCAN-D4": 6.0, "LC-ωPBE-D3(BJ)": 14.5, "CCSD(T)": 29.7, "ωB97M-V in C-PCM": 23.3}, "energy_without_thermal_terms_by_ωB97M-V_kJ_per_mol": -41.9, "centre": "Si2", "centre's_charge": 1.57, "centre's_neighbours": [{"atoms": "Si2–Si5", "group": "SiH₂(F)(O), which leaves", "length_ang": 2.358, "bond_order": 0.86, "charge": 0.9}, {"atoms": "Si2–F1", "group": "F", "length_ang": 1.617, "bond_order": 0.63, "charge": -0.59, "hydrogen_bonds_accepted": 0, "angle_from_the_leaving_atom": 114}, {"atoms": "Si2–F3", "group": "F", "length_ang": 1.616, "bond_order": 0.63, "charge": -0.59, "hydrogen_bonds_accepted": 0, "angle_from_the_leaving_atom": 114}, {"atoms": "Si2–F4", "group": "F", "length_ang": 1.617, "bond_order": 0.62, "charge": -0.58, "hydrogen_bonds_accepted": 0, "angle_from_the_leaving_atom": 119}]}, {"point": "saddle 3", "what": "Between the two ends of its descents, Si2–O7 forms, Si2–O8 forms, Si2–Si5 breaks, O7–O8 breaks and H20 moves from O11 to O8.", "unstable_mode_per_cm": "370i", "that_mode_mostly_changes": ["O7–O8", "Si2–O7"], "free_energy_at_25_C_kJ_per_mol": {"ωB97M-V": 39.2, "PBE0-D3(BJ)": 26.6, "r²SCAN-D4": -3.6, "LC-ωPBE-D3(BJ)": 59.5, "CCSD(T)": 44.1, "ωB97M-V in C-PCM": 47.2}, "energy_without_thermal_terms_by_ωB97M-V_kJ_per_mol": -16.4, "centre": "Si2", "centre's_charge": 1.53, "centre's_neighbours": [{"atoms": "Si2–Si5", "group": "SiH₂(F)(O), which leaves", "length_ang": 2.498, "bond_order": 0.6, "charge": 1.08}, {"atoms": "Si2–F1", "group": "F", "length_ang": 1.631, "bond_order": 0.6, "charge": -0.6, "hydrogen_bonds_accepted": 0, "angle_from_the_leaving_atom": 115}, {"atoms": "Si2–F3", "group": "F", "length_ang": 1.624, "bond_order": 0.62, "charge": -0.59, "hydrogen_bonds_accepted": 0, "angle_from_the_leaving_atom": 119}, {"atoms": "Si2–F4", "group": "F", "length_ang": 1.638, "bond_order": 0.59, "charge": -0.58, "hydrogen_bonds_accepted": 1, "angle_from_the_leaving_atom": 117}, {"atoms": "Si2–O7", "group": "O(O)(Si)", "length_ang": 2.356, "bond_order": 0.23, "charge": -0.58, "hydrogen_bonds_accepted": 0, "angle_from_the_leaving_atom": 41}], "other_changing_bonds": [{"atoms": "O7–O8", "length_ang": 1.609, "bond_order": 0.78}, {"atoms": "O8–H20", "length_ang": 1.538, "bond_order": 0.18}, {"atoms": "O11–H20", "length_ang": 1.028, "bond_order": 0.65}]}, {"point": "the products' complex", "molecules": "Si₂H₃O₂F₄⁻ + H₃O⁺ + 2 H₂O", "free_energy_at_25_C_kJ_per_mol": {"ωB97M-V": -567.5, "PBE0-D3(BJ)": -545.9, "r²SCAN-D4": -569.5, "LC-ωPBE-D3(BJ)": -557.7, "CCSD(T)": -566.6, "ωB97M-V in C-PCM": -559.3}, "energy_without_thermal_terms_by_ωB97M-V_kJ_per_mol": -639.0, "centre": "Si2", "centre's_charge": 2.01, "centre's_neighbours": [{"atoms": "Si2–Si5", "group": "SiH₂(F)(O), which leaves", "length_ang": 3.052, "bond_order": 0, "charge": 1.47}, {"atoms": "Si2–F1", "group": "F", "length_ang": 1.725, "bond_order": 0.47, "charge": -0.61, "hydrogen_bonds_accepted": 1}, {"atoms": "Si2–F3", "group": "F", "length_ang": 1.633, "bond_order": 0.6, "charge": -0.6, "hydrogen_bonds_accepted": 0}, {"atoms": "Si2–F4", "group": "F", "length_ang": 1.707, "bond_order": 0.51, "charge": -0.64, "hydrogen_bonds_accepted": 0}, {"atoms": "Si2–O7", "group": "O(Si)", "length_ang": 1.662, "bond_order": 0.66, "charge": -1.03, "hydrogen_bonds_accepted": 0}, {"atoms": "Si2–O10", "group": "OH", "length_ang": 1.67, "bond_order": 0.69, "charge": -0.88, "hydrogen_bonds_accepted": 1}]}], "barrier": {"at_25_C_kJ_per_mol": {"ωB97M-V": 39.2, "PBE0-D3(BJ)": 26.6, "r²SCAN-D4": 16.7, "LC-ωPBE-D3(BJ)": 59.5, "CCSD(T)": 44.1, "ωB97M-V in C-PCM": 47.2}, "range_over_the_methods_kJ_per_mol": 42.8, "that_range_as_percent_of_ωB97M-V's_barrier": 109, "by_ωB97M-V_it_runs": "from the separate reactants to saddle 3", "its_parts_by_ωB97M-V_kJ_per_mol": {"energy_in_a_vacuum": -30.0, "the_continuum": 13.5, "zero_point_energy": 1.2, "thermal_enthalpy": -1.4, "minus_T_times_entropy": 55.7}, "the_same_rise_by_the_structures'_B3LYP-D4_kJ_per_mol": 25.6}, "rates": [{"celsius": 25, "barrier_by_ωB97M-V_kJ_per_mol": 39.2, "log10_of_the_rate_per_second_with_1_mol_per_L_of_etchant": {"ωB97M-V": 5.9, "PBE0-D3(BJ)": 8.1, "r²SCAN-D4": 9.9, "LC-ωPBE-D3(BJ)": 2.4, "CCSD(T)": 5.1, "ωB97M-V in C-PCM": 4.5}, "log10_of_the_dilute_rate_constant_from_the_separate_reactants_by_ωB97M-V_L_per_mol_s": 5.9}, {"celsius": 80, "barrier_by_ωB97M-V_kJ_per_mol": 50.0, "log10_of_the_rate_per_second_with_1_mol_per_L_of_etchant": {"ωB97M-V": 5.5, "PBE0-D3(BJ)": 7.3, "r²SCAN-D4": 8.9, "LC-ωPBE-D3(BJ)": 2.5, "CCSD(T)": 4.7, "ωB97M-V in C-PCM": 4.3}}], "another_path": {"mechanism": "oxidation in several steps", "points": ["the reactants' complex", "saddle 1", "intermediate 1", {"point": "saddle 4", "what": "Between the two ends of its descents, Si2–O8 forms, Si5–O7 breaks and H15 moves from O8 to O10.", "unstable_mode_per_cm": "487i", "that_mode_mostly_changes": ["O8–H15", "O10–H15"], "free_energy_at_25_C_kJ_per_mol": {"ωB97M-V": 14.9, "PBE0-D3(BJ)": 13.8, "r²SCAN-D4": 3.4, "LC-ωPBE-D3(BJ)": 13.8, "CCSD(T)": 30.7, "ωB97M-V in C-PCM": 25.7}, "energy_without_thermal_terms_by_ωB97M-V_kJ_per_mol": -39.9, "centre": "Si2", "centre's_charge": 1.62, "centre's_neighbours": [{"atoms": "Si2–Si5", "group": "SiH₂(F), which leaves", "length_ang": 2.353, "bond_order": 0.86, "charge": 0.81}, {"atoms": "Si2–F1", "group": "F", "length_ang": 1.635, "bond_order": 0.6, "charge": -0.6, "hydrogen_bonds_accepted": 0, "angle_from_the_leaving_atom": 129}, {"atoms": "Si2–F3", "group": "F", "length_ang": 1.629, "bond_order": 0.6, "charge": -0.6, "hydrogen_bonds_accepted": 0, "angle_from_the_leaving_atom": 118}, {"atoms": "Si2–F4", "group": "F", "length_ang": 1.671, "bond_order": 0.54, "charge": -0.63, "hydrogen_bonds_accepted": 0, "angle_from_the_leaving_atom": 97}, {"atoms": "Si2–O8", "group": "O(O)", "length_ang": 1.943, "bond_order": 0.36, "charge": -0.45, "hydrogen_bonds_accepted": 1, "angle_from_the_leaving_atom": 85}], "other_changing_bonds": [{"atoms": "Si5–O7", "length_ang": 2.492, "bond_order": 0.13}, {"atoms": "O8–H15", "length_ang": 1.216, "bond_order": 0.42}, {"atoms": "O10–H15", "length_ang": 1.206, "bond_order": 0.42}]}, {"point": "intermediate 3", "what": "an adduct", "molecules": "Si₂H₃O₂F₄⁻ + H₃O⁺ + 2 H₂O", "free_energy_at_25_C_kJ_per_mol": {"ωB97M-V": 14.1, "PBE0-D3(BJ)": 13.1, "r²SCAN-D4": 3.2, "LC-ωPBE-D3(BJ)": 14.2, "CCSD(T)": 30.2, "ωB97M-V in C-PCM": 22.8}, "energy_without_thermal_terms_by_ωB97M-V_kJ_per_mol": -47.8, "centre": "Si2", "centre's_charge": 1.62, "centre's_neighbours": [{"atoms": "Si2–Si5", "group": "SiH₂(F), which leaves", "length_ang": 2.357, "bond_order": 0.86, "charge": 0.79}, {"atoms": "Si2–F1", "group": "F", "length_ang": 1.685, "bond_order": 0.53, "charge": -0.64, "hydrogen_bonds_accepted": 0, "angle_from_the_leaving_atom": 95}, {"atoms": "Si2–F3", "group": "F", "length_ang": 1.641, "bond_order": 0.59, "charge": -0.6, "hydrogen_bonds_accepted": 0, "angle_from_the_leaving_atom": 133}, {"atoms": "Si2–F4", "group": "F", "length_ang": 1.647, "bond_order": 0.58, "charge": -0.6, "hydrogen_bonds_accepted": 1, "angle_from_the_leaving_atom": 117}, {"atoms": "Si2–O8", "group": "O(O)", "length_ang": 1.848, "bond_order": 0.46, "charge": -0.5, "hydrogen_bonds_accepted": 1, "angle_from_the_leaving_atom": 86}]}, {"point": "saddle 5", "what": "Between the two ends of its descents, Si2–O11 forms, Si5–O7 forms, Si2–Si5 breaks, O7–O8 breaks and H20 moves from O11 to O8.", "unstable_mode_per_cm": "397i", "that_mode_mostly_changes": ["O7–O8", "Si5–O7"], "free_energy_at_25_C_kJ_per_mol": {"ωB97M-V": 43.4, "PBE0-D3(BJ)": 28.4, "r²SCAN-D4": -7.6, "LC-ωPBE-D3(BJ)": 61.8, "CCSD(T)": 46.6, "ωB97M-V in C-PCM": 52.2}, "energy_without_thermal_terms_by_ωB97M-V_kJ_per_mol": -14.6, "centre": "Si2", "centre's_charge": 1.75, "centre's_neighbours": [{"atoms": "Si2–Si5", "group": "SiH₂(F), which leaves", "length_ang": 2.443, "bond_order": 0.63, "charge": 0.8}, {"atoms": "Si2–F1", "group": "F", "length_ang": 1.646, "bond_order": 0.58, "charge": -0.61, "hydrogen_bonds_accepted": 0, "angle_from_the_leaving_atom": 168}, {"atoms": "Si2–F3", "group": "F", "length_ang": 1.648, "bond_order": 0.56, "charge": -0.59, "hydrogen_bonds_accepted": 1, "angle_from_the_leaving_atom": 94}, {"atoms": "Si2–F4", "group": "F", "length_ang": 1.641, "bond_order": 0.57, "charge": -0.6, "hydrogen_bonds_accepted": 0, "angle_from_the_leaving_atom": 92}, {"atoms": "Si2–O7", "group": "O(O)", "length_ang": 1.678, "bond_order": 0.7, "charge": -0.58, "hydrogen_bonds_accepted": 0, "angle_from_the_leaving_atom": 71}], "other_changing_bonds": [{"atoms": "Si5–O7", "length_ang": 2.482, "bond_order": 0.18}, {"atoms": "O7–O8", "length_ang": 1.621, "bond_order": 0.77}, {"atoms": "O8–H20", "length_ang": 1.547, "bond_order": 0.18}, {"atoms": "O11–H20", "length_ang": 1.027, "bond_order": 0.65}]}, "the products' complex"], "barrier_at_25_C_kJ_per_mol": {"ωB97M-V": 43.4, "PBE0-D3(BJ)": 28.4, "r²SCAN-D4": 16.7, "LC-ωPBE-D3(BJ)": 61.8, "CCSD(T)": 46.6, "ωB97M-V in C-PCM": 52.2}}, "other_minima": [{"point": "intermediate 4", "what": "an adduct", "molecules": "Si₂H₃OF₄⁻ + H₂O₂ + H₃O⁺ + H₂O", "free_energy_at_25_C_kJ_per_mol": {"ωB97M-V": 10.7, "PBE0-D3(BJ)": 10.3, "r²SCAN-D4": 2.8, "LC-ωPBE-D3(BJ)": 10.0, "CCSD(T)": 26.5, "ωB97M-V in C-PCM": 24.4}, "energy_without_thermal_terms_by_ωB97M-V_kJ_per_mol": -52.1, "centre": "Si2", "centre's_charge": 1.64, "centre's_neighbours": [{"atoms": "Si2–Si5", "group": "SiH₂(F), which leaves", "length_ang": 2.343, "bond_order": 0.86, "charge": 0.78}, {"atoms": "Si2–F1", "group": "F", "length_ang": 1.731, "bond_order": 0.46, "charge": -0.62, "hydrogen_bonds_accepted": 1, "angle_from_the_leaving_atom": 94}, {"atoms": "Si2–F3", "group": "F", "length_ang": 1.641, "bond_order": 0.6, "charge": -0.6, "hydrogen_bonds_accepted": 0, "angle_from_the_leaving_atom": 123}, {"atoms": "Si2–F4", "group": "F", "length_ang": 1.721, "bond_order": 0.48, "charge": -0.65, "hydrogen_bonds_accepted": 0, "angle_from_the_leaving_atom": 86}, {"atoms": "Si2–O9", "group": "OH", "length_ang": 1.686, "bond_order": 0.66, "charge": -0.85, "hydrogen_bonds_accepted": 1, "angle_from_the_leaving_atom": 121}], "imaginary_modes_counted_as_real_per_cm": ["4i"]}, {"point": "intermediate 5", "what": "an adduct", "molecules": "Si₂H₄OF₄ + H₂O₂ + 2 H₂O", "free_energy_at_25_C_kJ_per_mol": {"ωB97M-V": 9.0, "PBE0-D3(BJ)": 8.4, "r²SCAN-D4": 0.9, "LC-ωPBE-D3(BJ)": 6.3, "CCSD(T)": 22.2, "ωB97M-V in C-PCM": 16.3}, "energy_without_thermal_terms_by_ωB97M-V_kJ_per_mol": -44.9, "centre": "Si2", "centre's_charge": 1.64, "centre's_neighbours": [{"atoms": "Si2–Si5", "group": "SiH₂(F), which leaves", "length_ang": 2.337, "bond_order": 0.87, "charge": 0.81}, {"atoms": "Si2–F1", "group": "F", "length_ang": 1.634, "bond_order": 0.61, "charge": -0.59, "hydrogen_bonds_accepted": 0, "angle_from_the_leaving_atom": 122}, {"atoms": "Si2–F3", "group": "F", "length_ang": 1.701, "bond_order": 0.49, "charge": -0.64, "hydrogen_bonds_accepted": 0, "angle_from_the_leaving_atom": 88}, {"atoms": "Si2–F4", "group": "F", "length_ang": 1.722, "bond_order": 0.47, "charge": -0.62, "hydrogen_bonds_accepted": 1, "angle_from_the_leaving_atom": 94}, {"atoms": "Si2–O10", "group": "OH₂", "length_ang": 1.721, "bond_order": 0.58, "charge": -0.73, "hydrogen_bonds_accepted": 0, "angle_from_the_leaving_atom": 124}]}, {"point": "intermediate 6", "what": "an adduct", "molecules": "Si₂H₄O₂F₄ + 3 H₂O", "free_energy_at_25_C_kJ_per_mol": {"ωB97M-V": 8.9, "PBE0-D3(BJ)": 10.5, "r²SCAN-D4": 2.2, "LC-ωPBE-D3(BJ)": 10.0, "CCSD(T)": 22.3, "ωB97M-V in C-PCM": 11.8}, "energy_without_thermal_terms_by_ωB97M-V_kJ_per_mol": -49.4, "centre": "Si2", "centre's_charge": 1.61, "centre's_neighbours": [{"atoms": "Si2–Si5", "group": "SiH₂(F), which leaves", "length_ang": 2.355, "bond_order": 0.87, "charge": 0.83}, {"atoms": "Si2–F1", "group": "F", "length_ang": 1.624, "bond_order": 0.61, "charge": -0.59, "hydrogen_bonds_accepted": 0, "angle_from_the_leaving_atom": 127}, {"atoms": "Si2–F3", "group": "F", "length_ang": 1.656, "bond_order": 0.56, "charge": -0.62, "hydrogen_bonds_accepted": 0, "angle_from_the_leaving_atom": 98}, {"atoms": "Si2–F4", "group": "F", "length_ang": 1.623, "bond_order": 0.61, "charge": -0.59, "hydrogen_bonds_accepted": 0, "angle_from_the_leaving_atom": 120}, {"atoms": "Si2–O7", "group": "OH(O)", "length_ang": 2.04, "bond_order": 0.31, "charge": -0.39, "hydrogen_bonds_accepted": 0, "angle_from_the_leaving_atom": 82}]}], "ways_into_side_wells": [{"from": "intermediate 1", "to": "intermediate 5", "point": "saddle 6", "what": "Between the two ends of its descents, Si2–O11 forms and Si5–O8 goes from 2.45 to 2.50 Å.", "unstable_mode_per_cm": "123i", "that_mode_mostly_changes": ["Si2–O11"], "free_energy_at_25_C_kJ_per_mol": {"ωB97M-V": 15.7, "PBE0-D3(BJ)": 24.1, "r²SCAN-D4": 17.9, "LC-ωPBE-D3(BJ)": 20.5, "CCSD(T)": 28.6, "ωB97M-V in C-PCM": 17.3}, "energy_without_thermal_terms_by_ωB97M-V_kJ_per_mol": -43.2, "centre": "Si2", "centre's_charge": 1.61, "centre's_neighbours": [{"atoms": "Si2–Si5", "group": "SiH₂(F), which leaves", "length_ang": 2.331, "bond_order": 0.89, "charge": 0.86}, {"atoms": "Si2–F1", "group": "F", "length_ang": 1.618, "bond_order": 0.62, "charge": -0.59, "hydrogen_bonds_accepted": 0, "angle_from_the_leaving_atom": 120}, {"atoms": "Si2–F3", "group": "F", "length_ang": 1.647, "bond_order": 0.57, "charge": -0.61, "hydrogen_bonds_accepted": 0, "angle_from_the_leaving_atom": 102}, {"atoms": "Si2–F4", "group": "F", "length_ang": 1.616, "bond_order": 0.62, "charge": -0.58, "hydrogen_bonds_accepted": 0, "angle_from_the_leaving_atom": 124}, {"atoms": "Si2–O11", "group": "OH₂", "length_ang": 2.254, "bond_order": 0.23, "charge": -0.75, "hydrogen_bonds_accepted": 0, "angle_from_the_leaving_atom": 81}], "other_changing_bonds": [{"atoms": "Si5–O8", "length_ang": 2.469, "bond_order": 0.14}]}, {"from": "intermediate 5", "to": "intermediate 4", "point": "saddle 7", "what": "Between the two ends of its descents, H19 moves from O10 to O9.", "unstable_mode_per_cm": "280i", "that_mode_mostly_changes": ["O10–H19", "O9–H19"], "free_energy_at_25_C_kJ_per_mol": {"ωB97M-V": 10.2, "PBE0-D3(BJ)": 7.8, "r²SCAN-D4": 0.2, "LC-ωPBE-D3(BJ)": 6.2, "CCSD(T)": 26.7, "ωB97M-V in C-PCM": 22.8}, "energy_without_thermal_terms_by_ωB97M-V_kJ_per_mol": -40.0, "note": "By ωB97M-V, with the thermal terms, it lies under a neighbouring minimum, and so is no barrier from that side.", "centre": "Si2", "centre's_charge": 1.64, "centre's_neighbours": [{"atoms": "Si2–Si5", "group": "SiH₂(F), which leaves", "length_ang": 2.336, "bond_order": 0.86, "charge": 0.8}, {"atoms": "Si2–F1", "group": "F", "length_ang": 1.638, "bond_order": 0.6, "charge": -0.6, "hydrogen_bonds_accepted": 0, "angle_from_the_leaving_atom": 122}, {"atoms": "Si2–F3", "group": "F", "length_ang": 1.696, "bond_order": 0.51, "charge": -0.64, "hydrogen_bonds_accepted": 0, "angle_from_the_leaving_atom": 95}, {"atoms": "Si2–F4", "group": "F", "length_ang": 1.759, "bond_order": 0.43, "charge": -0.62, "hydrogen_bonds_accepted": 1, "angle_from_the_leaving_atom": 85}, {"atoms": "Si2–O10", "group": "OH", "length_ang": 1.693, "bond_order": 0.64, "charge": -0.8, "hydrogen_bonds_accepted": 1, "angle_from_the_leaving_atom": 123}], "other_changing_bonds": [{"atoms": "O9–H19", "length_ang": 1.163, "bond_order": 0.46}, {"atoms": "O10–H19", "length_ang": 1.253, "bond_order": 0.37}], "other_imaginary_modes_counted_as_real_per_cm": ["28i"]}, {"from": "intermediate 1", "to": "intermediate 6", "point": "saddle 8", "what": "Between the two ends of its descents, Si2–O7 forms and Si5–O8 breaks.", "unstable_mode_per_cm": "98i", "that_mode_mostly_changes": ["Si2–O7"], "free_energy_at_25_C_kJ_per_mol": {"ωB97M-V": 10.5, "PBE0-D3(BJ)": 14.0, "r²SCAN-D4": 6.5, "LC-ωPBE-D3(BJ)": 13.7, "CCSD(T)": 23.7, "ωB97M-V in C-PCM": 12.4}, "energy_without_thermal_terms_by_ωB97M-V_kJ_per_mol": -49.6, "centre": "Si2", "centre's_charge": 1.61, "centre's_neighbours": [{"atoms": "Si2–Si5", "group": "SiH₂(F)(O), which leaves", "length_ang": 2.358, "bond_order": 0.88, "charge": 0.84}, {"atoms": "Si2–F1", "group": "F", "length_ang": 1.615, "bond_order": 0.62, "charge": -0.58, "hydrogen_bonds_accepted": 0, "angle_from_the_leaving_atom": 123}, {"atoms": "Si2–F3", "group": "F", "length_ang": 1.637, "bond_order": 0.59, "charge": -0.61, "hydrogen_bonds_accepted": 0, "angle_from_the_leaving_atom": 102}, {"atoms": "Si2–F4", "group": "F", "length_ang": 1.615, "bond_order": 0.62, "charge": -0.58, "hydrogen_bonds_accepted": 0, "angle_from_the_leaving_atom": 120}, {"atoms": "Si2–O7", "group": "OH(O)", "length_ang": 2.271, "bond_order": 0.2, "charge": -0.4, "hydrogen_bonds_accepted": 0, "angle_from_the_leaving_atom": 77}], "other_changing_bonds": [{"atoms": "Si5–O8", "length_ang": 2.373, "bond_order": 0.17}]}], "net_reaction": {"about": "That bond's reaction with the neutral reagent, between separate molecules in the continuum with no explicit water, each at 1 mol/L but for water, which is pure. The path's own products may differ from these, as by taking up water. Against eight measured equilibria, ωB97M-V's net reactions are 28 kJ/mol (109%) too favourable for the four in which HF replaces a borate's OH, and 6 (47%) off on average for the rest.", "smiles": "F[SiH2][Si](F)(F)F + OO >> F[SiH2]O[Si](F)(F)F + O", "free_energy_at_25_C_kJ_per_mol": {"ωB97M-V": -575.2, "PBE0-D3(BJ)": -551.9, "r²SCAN-D4": -569.2, "LC-ωPBE-D3(BJ)": -563.3, "CCSD(T)": -589.9, "ωB97M-V in C-PCM": -578.0}, "energy_without_thermal_terms_by_ωB97M-V_kJ_per_mol": -591.6}, "other_saddles_or_held_points": {"about": "These are the structures' own B3LYP-D4 energies, with no thermal terms, above the reactants' complex. None is on the paths above.", "list": [{"between": ["the reactants' complex", "intermediate 5"], "is_a_saddle": true, "energy_kJ_per_mol": 5.7, "changing_bonds_ang": ["Si–O 2.26"]}, {"between": ["the reactants' complex", "intermediate 3"], "is_a_saddle": true, "energy_kJ_per_mol": 10.3, "changing_bonds_ang": ["Si–O 1.94", "O–H 1.17", "O–H 1.25"]}]}, "starts_in_the_search": 8817, "series": ["SiF₃ bound to a substituted Si, in which what changes is the group that leaves", "SiF₃–SiH₂F with each etchant"], "structures_ang": {"the separate cluster": ["F 0.903 0.732 1.938", "Si 1.133 0.135 0.444", "Si -1.011 -0.146 -0.468", "F -1.952 -1.078 0.429", "F -0.972 -0.822 -1.917", "F -1.810 1.228 -0.644", "H 1.898 1.122 -0.343", "H 1.810 -1.171 0.560"], "the reactants' complex": ["F 1.941 0.701 -1.741", "Si 0.406 1.157 -1.813", "F 0.400 2.401 -2.827", "F 0.087 1.803 -0.383", "Si -1.054 -0.546 -2.458", "F -1.876 0.169 -3.699", "O 0.203 -1.561 -0.565", "O -0.679 -2.232 0.349", "O -1.773 -0.175 1.641", "O 0.535 1.001 2.643", "O 2.033 -0.753 1.121", "H -2.104 -0.841 -1.473", "H -0.384 -1.688 -3.098", "H 0.958 -1.251 0.033", "H -1.133 -1.471 0.820", "H -2.194 0.444 1.024", "H -1.002 0.315 2.010", "H 0.656 1.941 2.427", "H 0.645 0.946 3.605", "H 1.575 -0.087 1.685", "H 2.763 -0.274 0.699"], "saddle 1": ["F 1.840 0.532 -2.101", "Si 0.300 0.939 -1.912", "F 0.198 2.273 -2.822", "F 0.141 1.537 -0.434", "Si -1.345 -0.535 -2.668", "F -1.989 0.142 -4.008", "O 0.586 -1.254 -0.598", "O -0.489 -1.979 0.030", "O -1.691 -0.173 1.573", "O 0.510 0.973 2.822", "O 2.155 -0.777 1.453", "H -2.439 -0.651 -1.687", "H -0.777 -1.832 -3.079", "H 1.235 -1.088 0.158", "H -0.952 -1.285 0.588", "H -2.135 0.506 1.042", "H -0.961 0.301 2.036", "H 0.659 1.914 2.633", "H 0.523 0.906 3.790", "H 1.650 -0.112 1.977", "H 2.983 -0.336 1.207"], "intermediate 1": ["F 0.588 1.509 1.257", "Si 0.817 0.126 2.050", "F 1.975 -0.648 1.256", "F 1.551 0.604 3.402", "Si -1.110 -1.121 2.421", "F -1.221 -1.225 4.067", "O -0.318 -1.914 -0.720", "O -0.716 -0.809 0.097", "O -1.915 0.868 -1.484", "O 1.601 -0.689 -2.109", "O 0.639 1.885 -1.720", "H -2.342 -0.406 2.045", "H -0.989 -2.526 1.999", "H 0.453 -1.524 -1.231", "H -1.271 -0.213 -0.509", "H -2.252 0.479 -2.307", "H -1.081 1.332 -1.734", "H 2.484 -0.759 -1.714", "H 1.347 0.257 -2.005", "H 0.941 2.632 -2.261", "H 0.820 2.141 -0.800"], "saddle 2": ["F 1.593 0.709 -2.805", "Si 0.391 1.014 -1.773", "F -0.090 2.490 -2.222", "F 1.125 1.310 -0.371", "Si -1.379 -0.538 -1.856", "F -2.201 0.373 -3.043", "O 0.948 -1.601 -0.744", "O -0.459 -1.516 -0.411", "O -0.577 -0.583 1.820", "O 2.101 -1.133 1.698", "O -1.256 1.950 1.398", "H -2.490 -0.532 -0.877", "H -1.120 -1.711 -2.715", "H 1.411 -1.474 0.128", "H 0.374 -0.626 2.074", "H -0.551 -1.057 0.672", "H -0.812 0.387 1.729", "H 2.480 -1.885 2.181", "H 2.796 -0.454 1.695", "H -1.809 2.358 2.084", "H -0.473 2.521 1.339"], "intermediate 2": ["F 1.333 2.551 1.373", "Si 0.323 1.301 1.549", "F -0.429 1.647 2.937", "F -0.796 1.616 0.426", "Si 1.404 -0.795 1.528", "F 2.816 -0.060 2.204", "O -1.300 -1.150 1.366", "O -0.090 -1.533 0.669", "O -0.510 -0.901 -1.738", "O -2.615 0.595 -1.653", "O 1.434 0.767 -2.153", "H 2.138 -1.311 0.342", "H 1.141 -1.623 2.730", "H -1.412 -1.869 2.014", "H -0.349 -1.200 -0.751", "H -1.366 -0.346 -1.737", "H 0.253 -0.262 -1.957", "H -2.455 1.121 -0.851", "H -3.438 0.111 -1.478", "H 1.670 0.903 -3.085", "H 2.247 0.437 -1.735"], "saddle 3": ["F -0.813 -1.225 3.722", "Si -1.059 -0.288 2.410", "F -2.337 0.592 2.891", "F -1.757 -1.373 1.401", "Si 0.972 0.889 1.556", "F 1.931 1.891 0.593", "O -0.470 1.194 0.676", "O -0.397 2.121 -0.637", "O 2.080 -0.948 -1.809", "O -2.027 -1.474 -1.425", "O -0.220 0.145 -2.260", "H 1.719 -0.374 1.330", "H 1.254 1.560 2.848", "H 2.816 -0.357 -2.040", "H 0.499 2.505 -0.537", "H -0.934 -0.522 -1.942", "H 2.202 -1.140 -0.865", "H -1.970 -1.507 -0.452", "H -1.888 -2.389 -1.721", "H -0.293 0.976 -1.658", "H 0.692 -0.276 -2.080"], "the products' complex": ["F 0.033 -0.073 -2.112", "Si -0.629 1.331 -1.359", "F -1.507 1.584 -2.711", "F -1.305 2.737 -0.667", "Si -2.010 0.595 1.262", "F -1.986 -0.875 1.975", "O -1.269 0.371 -0.163", "O 1.422 -1.711 -0.640", "O 0.030 -2.796 1.207", "O 0.922 1.935 -1.210", "O 2.708 0.319 0.155", "H -1.261 1.486 2.164", "H -3.433 0.943 1.115", "H 0.813 -1.220 -1.259", "H 0.844 -2.139 0.100", "H -0.711 -2.227 1.487", "H -0.380 -3.623 0.906", "H 0.957 2.828 -0.834", "H 2.627 0.504 1.104", "H 2.132 0.986 -0.295", "H 2.003 -0.955 -0.225"], "saddle 4": ["F 2.642 1.059 1.033", "Si 1.245 1.900 1.150", "F 0.921 2.277 2.701", "F 1.996 3.355 0.819", "Si -0.481 2.114 -0.435", "F 0.002 3.291 -1.497", "O -0.938 0.383 1.298", "O 0.474 0.149 1.486", "O -0.471 -1.912 -1.916", "O 1.242 -1.669 0.082", "O -2.065 -1.767 0.362", "H -0.661 0.936 -1.311", "H -1.766 2.647 0.070", "H -1.317 -0.497 0.956", "H 0.846 -0.752 0.758", "H -0.566 -1.121 -2.472", "H -0.386 -2.659 -2.531", "H 0.663 -1.761 -0.733", "H 2.142 -1.473 -0.230", "H -1.912 -2.559 0.902", "H -1.609 -1.943 -0.491"], "intermediate 3": ["F -1.102 1.192 -3.211", "Si -0.973 0.388 -1.737", "F -2.557 0.663 -1.407", "F -0.055 1.582 -1.071", "Si 0.180 -1.466 -2.625", "F 0.021 -1.420 -4.275", "O 0.204 -1.360 -0.098", "O -0.991 -0.558 -0.150", "O -1.593 0.151 2.171", "O 0.572 0.977 3.112", "O 1.891 0.563 0.774", "H -0.395 -2.786 -2.277", "H 1.651 -1.451 -2.442", "H 0.893 -0.732 0.259", "H -1.358 -0.158 1.192", "H -0.702 0.508 2.615", "H -1.897 -0.627 2.672", "H 1.166 0.908 2.322", "H 0.538 1.920 3.340", "H 1.654 1.256 0.133", "H 2.853 0.451 0.701"], "saddle 5": ["F -1.533 2.132 0.525", "Si -1.598 0.875 -0.535", "F -1.953 -0.241 0.624", "F -2.994 1.395 -1.223", "Si -1.248 -0.790 -2.289", "F -0.041 -1.855 -1.890", "O -0.024 1.012 -1.100", "O 1.017 2.043 -0.406", "O 2.063 -1.792 -0.008", "O -0.208 -0.088 2.911", "O 1.809 0.361 1.368", "H -0.893 -0.291 -3.640", "H -2.444 -1.671 -2.423", "H -0.976 -0.179 2.317", "H 1.664 2.080 -1.134", "H 1.975 -2.595 0.530", "H 1.920 -0.514 0.841", "H -0.430 0.649 3.502", "H 1.332 -1.834 -0.655", "H 1.545 1.079 0.683", "H 1.017 0.224 2.002"], "intermediate 4": ["F 0.736 0.916 0.710", "Si 1.956 0.102 -0.208", "F 2.948 1.389 0.022", "F 3.196 -0.695 -1.097", "Si 1.957 -1.781 1.186", "F 0.593 -1.884 2.122", "O -1.851 -0.843 1.224", "O -1.613 0.397 1.910", "O 0.952 0.192 -1.560", "O -2.652 2.236 -1.214", "O -1.585 -0.092 -1.288", "H 1.959 -3.045 0.409", "H 3.087 -1.810 2.149", "H -1.141 -1.430 1.565", "H -0.577 0.025 -1.431", "H -0.777 0.713 1.489", "H 1.312 -0.211 -2.367", "H -2.669 2.549 -0.294", "H -2.124 2.897 -1.692", "H -1.702 -0.473 -0.361", "H -2.004 0.849 -1.273"], "intermediate 5": ["F 0.577 -0.630 2.768", "Si 0.461 0.248 1.395", "F -0.326 1.516 2.212", "F 1.168 -1.041 0.498", "Si 2.097 1.797 0.773", "F 3.295 1.125 -0.126", "O 0.988 -2.119 -2.635", "O 1.971 -1.229 -2.083", "O -1.346 -1.809 -1.203", "O -0.992 -0.035 0.518", "O -3.157 1.288 0.707", "H 1.525 2.882 -0.063", "H 2.767 2.399 1.952", "H 1.396 -2.999 -2.533", "H 1.688 -1.149 -1.142", "H -2.042 -1.538 -1.823", "H -1.117 -0.784 -0.216", "H -1.846 0.530 0.637", "H -0.536 -1.944 -1.752", "H -3.031 2.232 0.516", "H -3.540 1.263 1.600"], "intermediate 6": ["F 1.985 0.394 -2.201", "Si 0.414 0.665 -1.893", "F 0.271 1.925 -2.958", "F 0.270 1.566 -0.550", "Si -1.418 -0.613 -2.639", "F -1.790 0.012 -4.123", "O 0.655 -0.946 -0.664", "O -0.653 -1.458 -0.378", "O -1.597 0.043 1.519", "O 0.615 1.135 2.781", "O 1.913 -0.871 1.489", "H -2.668 -0.430 -1.872", "H -1.105 -2.026 -2.931", "H 1.198 -0.918 0.251", "H -1.010 -0.868 0.377", "H -2.086 -0.486 2.168", "H -0.856 0.454 2.023", "H 0.834 2.040 2.504", "H 0.638 1.151 3.752", "H 1.541 -0.112 2.009", "H 2.848 -0.658 1.336"], "saddle 6": ["F 1.535 2.493 1.717", "Si 0.534 1.271 1.368", "F -0.358 1.349 2.750", "F -0.620 1.778 0.357", "Si 1.313 -0.925 1.436", "F 2.897 -0.718 1.883", "O -2.074 -1.112 1.627", "O -1.001 -1.394 0.715", "O -1.895 -0.467 -1.618", "O 0.653 0.067 -2.576", "O 1.798 1.274 -0.499", "H 1.421 -1.612 0.137", "H 0.776 -1.739 2.542", "H -2.502 -1.983 1.717", "H -1.347 -1.045 -0.158", "H -2.452 0.323 -1.526", "H -2.434 -1.106 -2.113", "H -0.282 -0.106 -2.318", "H 0.600 0.622 -3.369", "H 2.062 2.170 -0.764", "H 1.377 0.860 -1.308"], "saddle 7": ["F 0.129 0.567 3.029", "Si 0.006 0.719 1.403", "F -1.243 1.855 1.561", "F 1.294 -0.466 1.230", "Si 1.415 2.118 0.173", "F 0.755 3.589 -0.138", "O 1.930 -1.525 -1.769", "O 2.882 -1.450 -0.697", "O -0.373 -2.286 -0.676", "O -1.039 -0.397 0.674", "O -3.558 0.205 0.196", "H 2.698 2.394 0.868", "H 1.717 1.530 -1.159", "H 1.904 -0.615 -2.122", "H 2.332 -1.127 0.058", "H 0.467 -2.024 -1.159", "H -1.053 -2.448 -1.354", "H -1.993 -0.130 0.498", "H -0.699 -1.383 -0.019", "H -3.890 -0.271 -0.583", "H -3.684 1.144 -0.015"], "saddle 8": ["F 1.991 0.379 -2.381", "Si 0.469 0.744 -1.982", "F 0.271 2.025 -2.981", "F 0.480 1.541 -0.578", "Si -1.364 -0.629 -2.543", "F -1.810 0.016 -4.007", "O 0.748 -1.078 -0.654", "O -0.618 -1.471 -0.453", "O -1.588 0.047 1.402", "O 0.514 1.207 2.766", "O 1.834 -0.920 1.653", "H -2.599 -0.460 -1.752", "H -1.012 -2.011 -2.913", "H 1.183 -1.025 0.282", "H -0.972 -0.874 0.303", "H -2.112 -0.468 2.035", "H -0.883 0.482 1.937", "H 0.757 2.098 2.466", "H 0.469 1.266 3.734", "H 1.456 -0.122 2.097", "H 2.785 -0.747 1.568"]}, "run_times": ["search by a learned potential (OrbMol-v2) plus a model of solvation, 3 runs (13 to 21 atoms): 121 to 1,852 s each on 16 vCPUs (AMD EPYC).", "convergence of saddles, with the descents to their ends, by B3LYP-D4 in C-PCM water, in PySCF, 12 runs (21 atoms): 210 to 1,542 s each on 8 vCPUs (AMD EPYC, Intel Xeon).", "relaxation of the lowest candidates by B3LYP-D4 in C-PCM water, in PySCF, 9 runs (21 atoms): 141 to 497 s each on 8 vCPUs (AMD EPYC, Intel Xeon).", "vibrations by B3LYP-D4 in C-PCM water, in PySCF, 16 runs (21 atoms): 305 to 689 s each on 16 vCPUs (AMD EPYC, Intel Xeon).", "def2-TZVPD single points in PySCF, in four functionals in SMD water, and in ωB97M-V also in C-PCM and a vacuum, 24 runs (3 to 21 atoms): 18 to 979 s each on 4 vCPUs (AMD EPYC, Intel Xeon).", "search by a learned potential (OrbMol-v2) plus a model of solvation, 4 runs (3 to 9 atoms): 10 to 125 s each on 4 vCPUs (AMD EPYC, Intel Xeon).", "relaxation of the lowest candidates by B3LYP-D4 in C-PCM water, in PySCF, 5 runs (3 to 13 atoms): 17 to 183 s each on 4 vCPUs (AMD EPYC).", "vibrations by B3LYP-D4 in C-PCM water, in PySCF, 5 runs (3 to 13 atoms): 7 to 184 s each on 4 vCPUs (AMD EPYC, Intel Xeon)."]}